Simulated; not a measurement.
{"formula": "MgPt3In2", "space_group": "P2/m", "property": "optical response and colour of a metal", "method": {"name": "r²SCAN", "program": "dft", "known_error": "In our tests on 21 metals, its reflectance near 633 nm missed the measured one by 4 percentage points in the median, but by 19 to 28 in copper, TiN and AuAl₂, and in an earlier test by 38 in VN."}, "notes": ["The spectrum is that of independent particles, without local fields or spin–orbit coupling. The free electrons' damping isn't calculated, but taken as 0.1 eV. The transitions between bands are smeared by 0.1 eV, and their lifetimes, which would smooth peaks and dips, are left out.", "A reflectance is a flat surface's at normal incidence, and the colour is that of its mirror reflection in daylight. They and ε are means over polarisations. The film is free-standing and has that mean ε, and the sunlight is AM1.5G. The sphere is far smaller than the wavelength, and a value for a range is a mean over photon energy.", "The lowest plasmon is taken as the first energy at which ε₁ rises through zero with an ε₂ under 2, or under 5 if that zero is sharp. The strongest peak of energy loss can lie far higher. Over 8 eV ε₁ often grazes zero, so the plasmon can be many eV wide, and another zero could have counted. Its energy hasn't been tested against measurement."], "structure": {"cell": {"a": 4.853, "b": 5.886, "c": 7.574, "beta": 109.47}, "sites": [["Mg", "2m", 0.1236, 0, 0.3378], ["Pt", "2i", 0, 0.249, 0], ["Pt", "4o", 0.3877, 0.2474, 0.6656], ["In", "1d", 0.5, 0, 0], ["In", "1e", 0.5, 0.5, 0], ["In", "2n", 0.1216, 0.5, 0.3358]], "relaxed_in": "r²SCAN", "starting_structure": "a calculated one from the Alexandria database"}, "values": {"unscreened_plasma_energy_of_free_electrons_eV": 6.31, "least_unscreened_plasma_energy_over_polarisations_eV": 4.96, "polarisation_of_plasmon_and_onset": "in the direction in which the crystal conducts best", "lowest_plasmon_eV": 14.47, "interband_onset_eV": null, "reflectance_percent": {"450 nm": 50, "550 nm": 57, "633 nm": 62, "650 nm": 63}, "permittivity_at_633_nm": {"ε1": -8.6, "ε2": 12}, "interband_ε2": {"0.5 eV": 44, "0.75 eV": 40, "1 eV": 40, "1.25 eV": 24, "1.5 eV": 16, "2 eV": 11, "3 eV": 11, "5 eV": 7.3}, "plasmonic_quality_−ε1/ε2_at_633_nm": 0.73, "colour_CIELAB": {"L*": 80, "a*": 2, "b*": 7, "C*": 7}, "sunlight_absorbed_by_an_opaque_piece_percent": 33, "daylight_through_a_10_nm_film_percent": 37, "width_of_hyperbolic_range_eV": 0.0, "absorption_of_a_small_sphere_in_water_um2_per_um3": {"400 to 700 nm": 21, "700 to 1350 nm": 5.1}, "mean_interband_ε2_from_800_to_2500_nm": 33}, "ground_state": {"method": "r²SCAN", "program": "dft", "energy_above_hull_meV_per_atom": 72, "magnetic_order": "none"}, "notes_on_the_results": {"notes": ["The free electrons' plasma energy is 6.31 eV (7.2 at 10° from a, 6.5 nearly perpendicular to the ab plane and 5.0 along b). The plasmon is given for light polarised in the direction in which the crystal conducts best. That polarisation's ε₁ first rises through zero at 4.43 eV, but with an ε₂ of 6.2 that is too damped to count as a plasmon. The lowest zero that is sharp, or has little loss, is the plasmon at 14.47 eV.", "For light polarised in the direction in which the crystal conducts best, the ε₂ of the transitions between bands is already over 1 at 0.3 eV, the lowest energy that is looked at, so no onset is given. A clear window, in which it stays under 1 just above the plasmon, is looked for only where the plasmon lies under 5 eV.", "At 633 nm, by axis, ε is −15 + 12i at 32° from c, −13 + 13i at 51° from a and 1.7 + 10i along b. Depending on the polarisation, the reflectance runs from 39 to 75%, a contrast of 36 points.", "The absorption of a small sphere of it in water has no strong, clear peak between 0.5 and 5 eV, but rises to 55 μm² per μm³ by 5 eV. The sphere's plasmon needs ε₁ near −3.5 and a small ε₂.", "From 1.83 eV to 4.27 eV, ε₁ is negative for one polarisation and positive for another, and that is the widest of several such stretches. But to count as hyperbolic it has to be larger in size than ε₂ in both, and no such range is 0.05 eV wide. Within that stretch it comes nearest at 2.44 eV, where ε is −7.3 + 9.0i at 35° from c and 5.7 + 11i along b."]}, "run_times": {"this_property": ["r²SCAN single point with independent-particle optics (12 atoms, 270 k-points, 135-point k-mesh for the optics, 183 bands, k·p interpolation between the k-points): 83 s on 16 vCPUs (Intel Xeon)."]}}